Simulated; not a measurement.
{"formula": "SrMg4", "space_group": "I4/m", "property": "relaxed structure and formation energy", "method": {"name": "r²SCAN", "program": "dft", "known_error": "On alloys and other crystals with few anions or none in our tests, it missed measured formation enthalpies by 0.05 eV per atom and volumes by 1.5% on average. Its competing phases and elements may have used any of our builds. Put on one zero, their energies agreed within 0.13 meV per atom in nine of ten, but about one magnetic run in fifty ended in another state."}, "notes": ["A learned potential took the relaxation's first steps, and DFT finished it. No distortion of lower symmetry was looked for, except any that an order of spins or orbitals brings, so the crystal may be unstable against one.", "The hull is built from a list of measured and predicted phases of these elements, in the same method. Most of those were relaxed by a learned potential and then loosely by DFT, which in a few left the potential's cell as it was.", "The states at the Fermi level are averaged over about 0.1 eV.", "The formation energy is relative to fcc Sr (ferromagnetic in r²SCAN, unlike the real metal; the moments lower that metal by about 8 meV per Sr atom) and hcp Mg."], "structure": {"cell": {"a": 7.23, "c": 5.368}, "sites": [["Sr", "2a", 0, 0, 0], ["Mg", "8h", 0.1971, 0.4697, 0]], "relaxed_in": "r²SCAN", "before_relaxation": {"source": "a calculated one from the Alexandria database", "space_group": "I4/m", "cell": {"a": 7.253, "c": 5.378}, "sites": [["Sr", "2a", 0, 0, 0], ["Mg", "8h", 0.1974, 0.4671, 0]]}}, "values": {"formation_energy_eV_per_atom": 0.005, "energy_above_hull_meV_per_atom": 85, "cohesive_energy_eV_per_atom": 1.72, "band_gap_eV": 0.0, "states_at_fermi_level_per_eV_per_atom": 0.42, "unenhanced_sommerfeld_coefficient_mJ_per_K2_per_mol_of_atoms": 0.99, "density_g_per_cm3": 2.19, "volume_Å3_per_atom": 28.06, "magnetic_order": "none", "dimensions_of_bonding": 3, "is_polar": false, "nearest_neighbours_Å": {"Mg–Mg": 2.88, "Sr–Mg": 3.47}, "neighbours": {"Sr": "16 Mg (8 at 3.47, 4 at 3.68 and 4 at 4.09 Å)", "Mg": "7 Mg (1 at 2.88, 2 at 3.11 and 4 at 3.37 Å) and 4 Sr (2 at 3.47, 1 at 3.68 and 1 at 4.09 Å)"}, "lowest_mixture_of_other_formulas": [{"formula": "Sr6Mg23", "space_group": "Fm-3m", "share_of_atoms": 0.932, "formation_energy_eV_per_atom": -0.082, "structure_is_from": "the Materials Project"}, {"formula": "Sr2Mg17", "space_group": "P6_3/mmc", "share_of_atoms": 0.068, "formation_energy_eV_per_atom": -0.053, "structure_is_from": "the Materials Project"}], "energy_above_that_mixture_meV_per_atom": 85}, "measured": ["Measured on SrMg4 (P63/mmc): volume 30.15 Å³/atom (diffraction)."], "notes_on_the_results": {"notes": ["Another structure of this formula, in space group P6_3/mmc, lies 33 meV per atom below the crystal. That structure has a formation energy of −0.028 eV per atom and 29.3 Å³ per atom, and is listed with 90 atoms in its primitive cell. On its own mesh of k-points, that structure's gap is zero in r²SCAN. The Materials Project or the COD lists a sample in that space group.", "No moments survive from a start with parallel spins."]}, "run_times": {"relaxation_and_ground_state": ["The learned potential PET-MAD, first guess at the structure, which DFT may not use (5 atoms): 13 s on 4 vCPUs (Intel Xeon).", "r²SCAN single point, 4 runs (5 atoms): from 7 s (256 k-points, light settings) to 11 s (256 k-points, spin-polarised, light settings) on 4 vCPUs (AMD EPYC), summing to 37 s.", "r²SCAN relaxation (5 atoms, 7×7×7 k-mesh, 4 steps): 11 s on 4 vCPUs (AMD EPYC).", "r²SCAN single point with band energies (5 atoms, 320 k-points, bands at 216 k-points): 15 s on 4 vCPUs (AMD EPYC).", "Together these used 5.1 vCPU-minutes."]}}